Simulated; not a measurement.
{"formula": "RbCdSnCl5", "space_group": "C2/c", "property": "Mössbauer parameters", "of": {"nucleus": "119Sn"}, "method": {"name": "r²SCAN+rVV10", "program": "dft", "known_error": "In our tests its isomer shifts missed 27 measured ones by 0.12 mm/s on average, and its splittings were typically a quarter off, and too large for tin(II)."}, "notes": ["The parameters are for atoms at rest. Velocities are for the γ ray of 23.87 keV. The splitting has the sign of eQVzz, for the excited level's tabulated quadrupole moment Q of −132 mb (Stone, IAEA, INDC(NDS)-0833, 2021).", "The isomer shift is against CaSnO₃ or SnO₂, from the density at the nucleus by a straight line that is fitted to the measured shifts of 27 sites. How well it ranks similar crystals hasn't been tested.", "Spin–orbit coupling is left out, which can move the gradients at and beside Sn. In our tests it moved some heavy elements' by next to nothing, and Bi's in Bi₂Se₃ by over half.", "The remaining notes are on the crystal's structure and ground state.", "The gap of a halide in r²SCAN+rVV10 is typically 25 to 35% too narrow, by our tests."], "values": {"sites": {"Sn": {"isomer_shift_mm_per_s": 4.36, "quadrupole_splitting_mm_per_s": 0.73, "Vzz_1e21_V_per_m2": -8.76, "asymmetry": 0.06, "Vzz_axis": "towards a neighbouring Cl"}}}, "structure": {"cell": {"a": 9.027, "b": 12.473, "c": 9.824, "beta": 112.43}, "sites": [["Rb", "4e", 0, 0.3513, 0.25], ["Cd", "4e", 0, 0.683, 0.25], ["Sn", "4a", 0, 0, 0], ["Cl", "4e", 0, 0.0948, 0.25], ["Cl", "8f", 0.1238, 0.2083, 0.6122], ["Cl", "8f", 0.1775, 0.4339, 0.9529]], "relaxed_in": "r²SCAN+rVV10", "starting_structure": "a calculated one from the Alexandria database"}, "ground_state": {"method": "r²SCAN+rVV10", "program": "dft", "energy_above_hull_meV_per_atom": 90, "magnetic_order": "none"}, "notes_on_the_results": {"notes": ["By Löwdin's projections, Sn's valence shell holds 1.95 s and 1.30 p electrons, of which the p orbital along the axis of Vzz holds 0.48 electrons, and the two across it 0.41 each on average. These counts move charge from anions to cations, so they compare only between sites with like neighbours, and to about 0.03 electron. In our tests an imbalance of under 0.2 electron followed the gradient poorly. In a few test crystals an s electron was worth about +3.6 mm/s of shift, and a p electron −0.4."]}, "run_times": {"this_property": ["r²SCAN+rVV10 single point with electric field gradients (16 atoms, 84 k-points): 26 s on 16 vCPUs (Intel Xeon).", "r²SCAN+rVV10 single point (16 atoms, 84 k-points): 41 s on 16 vCPUs (Intel Xeon).", "Together these used 18 vCPU-minutes."]}}